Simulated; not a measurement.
{"formula": "Sc5IrPd2", "space_group": "I4/mcm", "property": "relaxed structure and formation energy", "method": {"name": "r²SCAN", "program": "dft", "known_error": "On alloys and other crystals with few anions or none in our tests, it missed measured formation enthalpies by 0.05 eV per atom and volumes by 1.5% on average. Its competing phases and elements may have used any of our builds. Put on one zero, their energies agreed within 0.13 meV per atom in nine of ten, but about one magnetic run in fifty ended in another state."}, "notes": ["A learned potential took the relaxation's first steps, and DFT finished it. No distortion of lower symmetry was looked for, except any that an order of spins or orbitals brings, so the crystal may be unstable against one.", "The values with spin–orbit coupling rest on a further run, with no atom moved. All the others leave it out.", "The hull is built from a list of measured and predicted phases of these elements, in the same method. Most of those were relaxed by a learned potential and then loosely by DFT, which in a few left the potential's cell as it was.", "In our tests the cohesive energies of 22 transition metals missed by 0.4 eV per atom on average, and a compound carries its elements' errors in proportion.", "The states at the Fermi level are averaged over about 0.1 eV.", "A label such as Sc1 counts that element's sites, in the structure's order.", "The formation energy is relative to hcp Sc (ferromagnetic in r²SCAN, unlike the real metal; the moments lower that metal by about 40 meV per Sc atom), fcc Ir and fcc Pd (ferromagnetic in r²SCAN, unlike the real metal; the moments lower that metal by about 10 meV per Pd atom).", "Our list of phases has no other structure of this formula, so none was compared."], "structure": {"cell": {"a": 6.698, "c": 14.126}, "sites": [["Sc", "4c", 0, 0, 0], ["Sc", "16l", 0.174, 0.674, 0.1532], ["Ir", "4a", 0, 0, 0.25], ["Pd", "8h", 0.3642, 0.8642, 0]], "relaxed_in": "r²SCAN", "before_relaxation": {"source": "a calculated one from the Alexandria database", "space_group": "I4/mcm", "cell": {"a": 6.749, "c": 14.017}, "sites": [["Sc", "4c", 0, 0, 0], ["Sc", "16l", 0.1719, 0.6719, 0.1531], ["Ir", "4a", 0, 0, 0.25], ["Pd", "8h", 0.3634, 0.8634, 0]]}}, "values": {"formation_energy_eV_per_atom": -0.746, "energy_above_hull_meV_per_atom": 63, "cohesive_energy_eV_per_atom": 5.18, "band_gap_eV": 0.0, "states_at_fermi_level_per_eV_per_atom": 0.87, "unenhanced_sommerfeld_coefficient_mJ_per_K2_per_mol_of_atoms": 2.06, "density_g_per_cm3": 6.6, "volume_Å3_per_atom": 19.81, "magnetic_order": "none", "formation_energy_with_spin_orbit_eV_per_atom": -0.745, "band_gap_with_spin_orbit_eV": 0.0, "states_at_fermi_level_with_spin_orbit_per_eV_per_atom": 0.86, "dimensions_of_bonding": 3, "is_polar": false, "nearest_neighbours_Å": {"Pd–Pd": 2.57, "Sc–Pd": 2.6, "Sc–Ir": 2.83}, "neighbours": {"Sc1": "4 Pd at 2.60 Å, 8 Sc at 3.29 Å and 2 Ir at 3.53 Å", "Sc2": "3 Pd (1 at 2.82 and 2 at 3.01 Å), 2 Ir at 2.83 Å and 10 Sc at 3.09 to 3.59 Å", "Ir": "10 Sc (8 at 2.83 and 2 at 3.53 Å)", "Pd": "1 Pd at 2.57 Å and 8 Sc (2 at 2.60, 2 at 2.82 and 4 at 3.01 Å)"}, "lowest_mixture_of_other_formulas": [{"formula": "Sc11Ir4", "space_group": "Fm-3m", "share_of_atoms": 0.469, "formation_energy_eV_per_atom": -0.746, "structure_is_from": "the Materials Project"}, {"formula": "ScPd", "space_group": "Pm-3m", "share_of_atoms": 0.438, "formation_energy_eV_per_atom": -0.908, "structure_is_from": "the Materials Project"}, {"formula": "Sc2Pd", "space_group": "Fd-3m", "share_of_atoms": 0.094, "formation_energy_eV_per_atom": -0.662, "structure_is_from": "the Materials Project"}], "energy_above_that_mixture_meV_per_atom": 63}, "notes_on_the_results": {"notes": ["No lower state came from starting with parallel or opposed spins. The first, coarse run had moments, which died in the relaxation."]}, "run_times": {"relaxation_and_ground_state": ["The learned potential PET-MAD, first guess at the structure, which DFT may not use (16 atoms): 8 s on 4 vCPUs (Intel Xeon).", "r²SCAN single point, 3 runs (16 atoms): from 24 s (288 k-points) to 45 s (32 k-points, spin-polarised) on 4 vCPUs, summing to 97 s.", "r²SCAN single point, 16 runs (16 atoms, 147 k-points, spin-polarised, light settings): 13 to 58 s each on 16 vCPUs (Intel Xeon), summing to 6.5 min.", "r²SCAN relaxation, 2 runs (16 atoms, 147 k-points, spin-polarised, 5 steps): 63 to 83 s each on 16 vCPUs (Intel Xeon).", "r²SCAN single point with band energies (16 atoms, 147 k-points, bands at 90 k-points): 22 s on 16 vCPUs (Intel Xeon).", "r²SCAN single point with density of states (16 atoms, 75 k-points, 600-point k-mesh for the density of states): 15 s on 16 vCPUs (Intel Xeon).", "r²SCAN+SOC single point with density of states (16 atoms, 75 k-points, 600-point k-mesh for the density of states): 39 s on 16 vCPUs (Intel Xeon).", "Together these used 2.8 vCPU-hours."]}}